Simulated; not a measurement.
{"formula": "Nb6VFe", "space_group": "I4/mmm", "property": "altermagnetism and spin splitting", "method": {"name": "r²SCAN", "program": "dft", "known_error": "Its classing of a given order agreed with a second analysis for all 137 antiferromagnets in our tests, so it is as sure as the calculated order and structure."}, "notes": ["The remaining notes are on the crystal's structure and ground state.", "r²SCAN puts the magnetic metals Cr, Fe and Co too low in energy beside many of their compounds, so one that has been made can seem unstable, most of all where that element is among its competing phases.", "r²SCAN can give a metal moments that are too large, or that the real one lacks, and can choose the wrong order."], "structure": {"cell": {"a": 4.563, "c": 12.783}, "sites": [["Nb", "4e", 0, 0, 0.2465], ["Nb", "8g", 0, 0.5, 0.1196], ["V", "2a", 0, 0, 0], ["Fe", "2b", 0, 0, 0.5]], "relaxed_in": "r²SCAN", "starting_structure": "a calculated one from the Alexandria database"}, "values": {"is_altermagnet": false, "largest_spin_moment_within_a_sphere_μB": 2.03}, "ground_state": {"method": "r²SCAN", "program": "dft", "energy_above_hull_meV_per_atom": 78, "magnetic_order": "antiferromagnetic"}, "notes_on_the_results": {"notes": ["In the calculated order, spins are opposed in half of the Fe–V pairs at 3.23 Å and in all of the Fe–Fe pairs at 4.56 Å. The real crystal's pattern can be another.", "It isn't an altermagnet, since a translation takes one spin's atoms to the other's, which makes the two spins' bands the same at every k-point. None of the orders that were searched is one."]}}